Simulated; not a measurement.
{"formula": "C12H16F4O4", "space_group": "P-1", "property": "band gap under pressure", "method": {"name": "r²SCAN+rVV10, from cells of slightly less and more volume with the shape and atoms relaxed, at 0 K", "program": "dft", "known_error": "In our tests of r²SCAN on nine mostly stiff crystals without moments, the gap's dE/d ln V was on average 1.0 eV from the measured one and its dE/dP 7 meV per GPa, though a soft crystal's error per GPa can be many times that."}, "notes": ["Its molecules, chains or layers are only weakly bound to one another, so the modulus, and any slope per GPa, is rough.", "The remaining notes are on the crystal's structure and ground state.", "In a crystal of molecules, the gap in r²SCAN+rVV10 was typically 35 to 45% narrower than by G₀W₀ in our tests."], "caution": "Some of these results are doubtful; see the notes after them.", "structure": {"cell": {"a": 5.757, "b": 6.029, "c": 9.369, "alpha": 96.46, "beta": 101.67, "gamma": 108.11}, "sites": [["C", "2i", 0.002, 0.4233, 0.1458], ["C", "2i", 0.0977, 0.7697, 0.7673], ["C", "2i", 0.1171, 0.3215, 0.0313], ["C", "2i", 0.2099, 0.4973, 0.9331], ["C", "2i", 0.2, 0.6305, 0.2616], ["C", "2i", 0.3987, 0.2424, 0.5709], ["H", "2i", 0.0295, 0.838, 0.0379], ["H", "2i", 0.0404, 0.1507, 0.2789], ["H", "2i", 0.271, 0.2679, 0.0871], ["H", "2i", 0.2861, 0.4172, 0.8519], ["H", "2i", 0.2327, 0.295, 0.5603], ["H", "2i", 0.3617, 0.6555, 1.0006], ["H", "2i", 0.3625, 0.0678, 0.6002], ["H", "2i", 0.4615, 0.2419, 0.4689], ["O", "2i", 0.1699, 0.8135, 0.3057], ["O", "2i", 0.4082, 0.5801, 0.3115], ["F", "2i", 0.1778, 0.6785, 0.6527], ["F", "2i", 0.305, 0.9489, 0.8558]], "relaxed_in": "r²SCAN+rVV10", "starting_structure": "a measured one from the Crystallography Open Database"}, "values": {"gap_slope_with_pressure_meV_per_GPa": -35.9, "gap_slope_with_log_volume_eV": 0.51, "least_direct_gap_slope_with_log_volume_eV": 0.53, "hydrostatic_bulk_modulus_GPa": 14.2}, "ground_state": {"method": "r²SCAN+rVV10", "program": "dft", "energy_above_hull_meV_per_atom": 214, "band_gap_eV": 5.43, "magnetic_order": "none"}, "notes_on_the_results": {"notes": ["With 2% less and more volume (steps of 0.02 in ln V), and the shape and atoms relaxed, the pressure changes by +0.31 and −0.26 GPa, which is a bulk modulus of 14.2 GPa. Each 1% of volume changes a by 0.39%, b by 0.29% and c by 0.33%, and the angles too.", "The r²SCAN+rVV10 gap changes by −10 meV when squeezed and by +10 meV when stretched, so dE/d ln V is 0.51 eV and dE/dP is −35.9 meV per GPa.", "The least direct gap changes by −11 meV when squeezed and by +10 meV when stretched, so its dE/d ln V is 0.53 eV and its dE/dP is −37.3 meV per GPa.", "A slope of under 1 eV in the volume is within the method's error, so even its sign is unsure.", "The remaining notes are on the crystal's structure and ground state.", "Its volume ends 10% smaller than in the measured structure from which it began. The calculation leaves out thermal and zero-point expansion."]}, "run_times": {"this_property": ["r²SCAN+rVV10 relaxation in a fixed cell, 11 runs (36 atoms, 144 k-points): from 20 s (5 steps) to 1.9 min (9 steps) on 16 vCPUs, summing to 11 min.", "r²SCAN+rVV10 single point with band energies, 3 runs (36 atoms, 40 k-points, bands at 96 k-points): 11 to 18 s each on 16 vCPUs, summing to 41 s.", "Together these used 3.0 vCPU-hours."]}}